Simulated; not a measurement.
{"formula": "NbIr", "space_group": "P4/mmm", "property": "relaxed structure and ground state", "method": {"name": "r²SCAN+D3", "program": "dft", "in_general": "The crystal is relaxed with density functional theory in a plane-wave PAW code, using r²SCAN+D3, with spin. That is r²SCAN, a meta-GGA functional, with the D3(BJ) correction for dispersion forces. DFT starts from a learned potential's guess (PET-MAD or PET-OMat) where that lies near the starting structure, and from the starting structure too where the guess goes far. A few collinear magnetic orders are tried wherever a moment survives, and the relaxation keeps the starting symmetry unless such an order lowers it. All this is at 0 K, for perfectly ordered crystals, without zero-point energy, spin–orbit coupling or a Hubbard U. D3 adds an attraction between pairs of atoms, whose strength goes by their elements and their numbers of neighbours. It is used with Becke–Johnson damping and without its three-body term. D4 has one, but its pair terms differ too, since they depend on charges and have other fitted numbers. In the binding between layers, chains or molecules, that difference outweighed the triples in about half of 38 crystals that we compared. For some elements the pairs' strength can change abruptly with the number of neighbours, which put steps of up to 75 meV per atom in the energies of their measured crystals as we scaled the cells. Such steps turned up with Cr, Mn, Fe, Co, Ni, Ge, Mo, Tc, Ru, Pd, In, Sn, W, Re, Tl and Pb, though seldom with some of them."}, "structure": {"cell": {"a": 2.848, "c": 3.855}, "sites": [["Nb", "1a", 0, 0, 0], ["Ir", "1d", 0.5, 0.5, 0.5]], "relaxed_in": "r²SCAN+D3", "starting_structure": "a measured one from the Crystallography Open Database", "before_relaxation": {"space_group": "P4/mmm", "cell": {"a": 2.848, "c": 3.863}, "sites": [["Nb", "1a", 0, 0, 0], ["Ir", "1d", 0.5, 0.5, 0.5]]}}, "values": {"volume_Å3_per_atom": 15.63, "density_g_per_cm3": 15.14, "formation_energy_eV_per_atom": -0.591, "band_gap_eV": 0.0, "magnetic_order": "none"}, "measured": ["Measured at an unlisted temperature: a = 2.848 Å and c = 3.863 Å (Giessen and Grant, Acta Crystallographica, 1964; COD 2310164). The relaxed volume is 0.2% smaller."], "notes_on_the_results": {"notes": ["Relaxed NbIr: space group P4/mmm, 2 atoms in the primitive cell, 15.63 Å³ per atom, 15.14 g/cm³", "Neighbours: Nb has 8 Ir at 2.79 Å and 4 Nb at 2.85 Å [cuboctahedron]. Ir has 8 Nb at 2.79 Å and 4 Ir at 2.85 Å [cuboctahedron].", "Formation energy: −0.591 eV per atom, from bcc Nb (space group Im-3m) and fcc Ir (space group Fm-3m).", "Magnetism: no moments. No lower state came from starting with parallel or opposed spins. The first, coarse run had moments, which died in the relaxation.", "Band gap (r²SCAN+D3): none, so it is a metal. The density of states at the Fermi level, averaged over about 0.1 eV, is 0.74 per eV per atom."]}, "run_times": {"this_calculation": ["r²SCAN+D3 single point, 10 runs: from 4 s (2 atoms, 256 k-points, spin-polarised) to 10 s (4 atoms, 864 k-points, spin-polarised, light settings) on 4 vCPUs, summing to 59 s.", "r²SCAN+D3 relaxation, 3 runs (2 atoms): from 14 s (2,592 k-points, spin-polarised, 6 steps) to 23 s (6,760 k-points, 5 steps) on 4 vCPUs (Intel Xeon), summing to 55 s.", "r²SCAN+D3 single point with band energies (2 atoms, 1,372 k-points, bands at 531 k-points): 5 s on 4 vCPUs (Intel Xeon).", "s-dftd3, D3 dispersion energies at several volumes (2 atoms): 1 s on 4 vCPUs (Intel Xeon).", "Together these used 8.0 vCPU-minutes."]}}